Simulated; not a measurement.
{"formula": "CaNiPtSi2", "space_group": "I-4m2", "property": "Bader charges", "method": {"name": "r²SCAN, with Bader's analysis of the density", "program": "our DFT code", "known_error": "In our tests on over 100 crystals, our DFT code's and VASP's mean charges of an element differed by 0.01 e in the median, and by about 0.3 e at most, in perchlorates, where our DFT code's match a calculation with all the electrons."}, "notes": ["A Bader charge is not an oxidation state: in a salt it's usually smaller, and in an alloy it also counts how the atoms share the space.", "Our own script averages the atoms' charges, and gives any maximum of the density on a bond between two like atoms of a non-metal or metalloid to those atoms.", "Electrons between the atoms, as in an electride, count as an atom's unless the density has a maximum there.", "The values leave out spin–orbit coupling."], "values": {"mean_charges_e": {"Ca": 1.41, "Ni": -0.28, "Pt": -1.77, "Si": 0.32}, "mean_basin_volumes_Å3": {"Ca": 12.6, "Ni": 14.2, "Pt": 24.0, "Si": 15.3}}, "structure": {"cell": {"a": 4.06, "c": 9.879}, "sites": [["Ca", "2a", 0, 0, 0], ["Ni", "2c", 0, 0.5, 0.25], ["Pt", "2d", 0, 0.5, 0.75], ["Si", "4e", 0, 0, 0.376]], "relaxed_in": "r²SCAN", "starting_structure": "a calculated one from the Alexandria database"}, "ground_state": {"method": "r²SCAN", "program": "our DFT code", "energy_above_hull_meV_per_atom": 13, "magnetic_order": "none"}, "run_times": {"this_property": ["Our DFT code, r²SCAN single point with Bader charges (5 atoms, 1,125 k-points): 25 s on 4 vCPUs (AMD EPYC)."]}}